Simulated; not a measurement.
{"formula": "Mg2Ag6Zn3", "space_group": "C2/m", "property": "orbital make-up of the electronic states", "method": {"name": "r²SCAN, with Löwdin's projections of the states", "program": "our DFT code", "known_error": "In our tests on 61 crystals, our DFT code and VASP agreed within 0.05 eV on a centre and 1 point on a share nine times in ten, but another choice of orbitals often changes a share by 10 to 60% of itself, and typically moves a centre by 0.1 eV, or by 0.3 for an early metal's d and 0.7 for a metal's p."}, "notes": ["Our DFT code projects the states on free atoms' orbitals, made orthogonal by Löwdin's method, and our own script averages over energy, so counts and shares are approximate.", "A shell's centre is the mean energy of the middle 80% of its filled states, over all its element's atoms, and its marks are the means around their 10% and 90% points. Its count includes its share of the bonds, so a formally empty shell has one too.", "In our tests against measurement (in arXiv:1505.05245 and arXiv:2007.11150), r²SCAN put the d states of Zn and Cd 1.6 to 3.2 eV too high.", "Energies are from the Fermi level, and states are counted down to −12 eV, or −17 for Zn 3d. A shell may have gaps between its marks, so its centre is a mean and needn't be a level. Weight in a distant band can pull a mark far out, and the centre too.", "Densities of states are of both spins, and are converged to about 5%, except beside narrow peaks and in dips. Those at the Fermi level are averaged over about 0.1 eV, so beside a steep edge they take in its tail."], "caution": "Some of these results are doubtful; see the notes after them.", "values": {"filled_shells": {"Ag 4d": {"electrons_per_atom": 9.9, "centre_eV": -5.22, "lower_mark_eV": -6.3, "upper_mark_eV": -4.2}, "Zn 3d": {"electrons_per_atom": 10.0, "centre_eV": -7.68, "lower_mark_eV": -7.9, "upper_mark_eV": -6.9}}, "states_at_the_fermi_level_per_eV_per_atom": 0.28, "mean_states_per_eV_per_atom_in_ranges_from_the_fermi_level": {"−1.5 to 0 eV": 0.29, "−0.3 to 0 eV": 0.28, "0 to 0.3 eV": 0.27, "0 to 1.5 eV": 0.24}, "shares_at_the_fermi_level_percent": {"Ag 4d": 7, "the rest": 93}, "states_at_the_fermi_level_per_eV_per_atom_of_its_element": {"Ag 4d": 0.034, "Zn 3d": 0.005}}, "structure": {"cell": {"a": 6.133, "b": 7.342, "c": 8.406, "beta": 100.55}, "sites": [["Mg", "4i", 0.2653, 0, 0.1845], ["Ag", "4g", 0, 0.2717, 0], ["Ag", "8j", 0.1051, 0.2978, 0.3572], ["Zn", "2c", 0, 0, 0.5], ["Zn", "4i", 0.1831, 0, 0.8263]], "relaxed_in": "r²SCAN", "starting_structure": "a calculated one from the Alexandria database"}, "ground_state": {"method": "r²SCAN", "program": "our DFT code", "energy_above_hull_meV_per_atom": 57, "magnetic_order": "none"}, "notes_on_the_results": {"notes": ["Within 1.5 eV of the Fermi level the density of states, per eV and atom and averaged over about 0.1 eV, is highest (0.32) at −0.50 eV. Within 1.5 eV of the Fermi level it is lowest (0.21) at +0.95 eV.", "The rest of the states lies in shells that aren't named, such as most elements' outer s, or in no orbital, as between the atoms. At the Fermi level it is so large that the named shells are a poor description. Most metals' empty p shells aren't projected on, so their neighbours' counts and shares take in part of that weight."]}, "run_times": {"this_property": ["Our DFT code, r²SCAN single point with density of states (11 atoms, 320 k-points, 1,568-point k-mesh for the density of states): 44 s on 16 vCPUs (AMD EPYC)."]}}